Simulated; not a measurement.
{"formula": "AcZnGeH", "space_group": "P3m1", "property": "refractive index and optical absorption", "method": {"name": "r²SCAN by independent particles, moved to HSE06's gap, without excitons, local fields, phonons or spin–orbit coupling", "program": "dft", "known_error": "In our tests on 54 crystals with direct gaps over 1.2 eV, it missed the refractive index measured below the gap by 3% on average, while Abbe numbers were about a quarter too high, and absorption near the edge was often only half the measured."}, "caution": "Some of these results are doubtful; see the notes after them.", "structure": {"cell": {"a": 4.341, "c": 4.672}, "sites": [["Ac", "1a", 0, 0, 0], ["Zn", "1b", "1/3", "2/3", 0.4708], ["Ge", "1c", "2/3", "1/3", 0.5299], ["H", "1b", "1/3", "2/3", 0.0771]], "relaxed_in": "r²SCAN", "starting_structure": "a calculated one from the Alexandria database"}, "values": {"refractive_index_at_long_wavelengths": 4.02, "electronic_permittivity": 16.2, "refractive_index_at_589_nm": 6.69, "refractive_index_at_589_nm_by_polarisation": {"across c": 6.57, "along c": 6.91}, "birefringence_at_long_wavelengths": 0.232, "birefringence_at_589_nm": 0.342, "abbe_number": null, "onset_of_direct_absorption_at_1_per_μm_eV": 1.64, "onset_above_band_gap_eV": 0.91, "onset_of_direct_absorption_at_10_per_μm_eV": 1.94, "direct_absorption_at_589_nm_per_μm": 49, "efficiency_of_an_ideal_solar_cell_0.5_μm_thick_by_direct_absorption_percent": 9.6}, "ground_state": {"method": "r²SCAN", "program": "dft", "energy_above_hull_meV_per_atom": 0, "magnetic_order": "none"}, "notes_on_the_results": {"notes": ["Every transition is moved up by 0.29 eV, which makes the least direct gap 1.64 eV, as in HSE06. The band gap in HSE06 is 0.73 eV, and without phonons nothing is absorbed between the two.", "The transition across r²SCAN's least direct gap, at Γ, is allowed: its Kane energy 2|p|²/m is 7.11 eV, as a mean over polarisations (11 across c and 0.00 along c). That is summed over the 2 transitions within about 0.03 eV of the lowest.", "Some polarisation reaches 1 per μm at 1.64 eV, and at 1.82 eV all of them do, a spread of 0.19 eV. By axis, it is first reached at 1.64 eV across c and 1.82 eV along c.", "Up to 9 eV, the mean ε₂, smoothed by 0.1 eV, has a peak of 33 at 2.2 eV.", "Light of 589 nm lies above the direct gap, so the index there is the real part of a complex one, which we haven't tested and which can change fast with the wavelength. The mean index doesn't rise from 656 nm to 486, where it is 5.89 and 4.12, so it has no Abbe number.", "Sunlight (AM1.5G) offers 58.8 mA/cm² above the band gap of 0.73 eV, of which a film 500 nm thick on a mirror, with no reflection at its front, absorbs 24.2 by direct transitions. With only the radiative loss of a perfect absorber with that gap, a film's efficiency would be 9.6%. With so indirect a gap a real film also absorbs with a phonon's help, as silicon does, and could be far more efficient.", "Spin–orbit coupling, which is left out, narrows the least direct gap by 0.06 eV, and may move the onsets by as much.", "The onsets share the error of HSE06's gap. In our tests on 27 semiconductors to which it gave under 1 eV, HSE06 missed the measured gap by 0.2 eV on average.", "The remaining notes are on the crystal's structure and ground state.", "At its size, the gap in r²SCAN is typically 20 to 40% too narrow, by our tests, and can be under half the real one."]}, "run_times": {"this_property": ["HSE06 single point with band energies (4 atoms, 180 k-points, bands at 3 k-points): 18 s on 16 vCPUs (Intel Xeon).", "r²SCAN single point with independent-particle optics, 2 runs (4 atoms, 486 k-points): 19 s (1 k-point for the optics, 19 empty bands) and 10 min (28 empty bands, k·p interpolation between the k-points) on 4 vCPUs (Intel Xeon).", "Together these used 47 vCPU-minutes."]}}